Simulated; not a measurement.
{"formula": "Rb4NpPu3Te8", "space_group": "R-3m", "property": "effective masses", "method": {"name": "r²SCAN+rVV10 without spin–orbit coupling or phonons, as the bare bands' conductivity masses, averaged over each edge's carriers at 300 K", "program": "The DFT code and BoltzTraP2 26.3.1", "known_error": "We have no test on magnets or on bands as narrow as its electrons', whose masses depend strongly on the functional, and whose real carriers often hop as small polarons."}, "notes": ["A carrier's mass is the harmonic mean over directions.", "The distance to the next band is the least at one k-point, among the states within 0.1 eV of the edge.", "A density-of-states mass is that of one band with both spins which would hold as many carriers.", "The moments are held in their order, which a real crystal may have lost at 300 K. Another order, even of nearly the same energy, can halve or double a heavy mass.", "The calculated cell is nearly 4 copies of a smaller one. That folds the bands, so the next band can be the same one, brought from another wavevector.", "In reality an actinide's 5f bands are much changed by spin–orbit coupling and by correlation, which are left out, so the figures for any edge that is made of them are only a rough guide.", "The remaining notes are on the crystal's structure and ground state.", "A partly filled 5f shell has several states in r²SCAN, and a calculation can end in one that is up to 0.1 eV per atom above the lowest, with another gap and another ranking of the magnetic orders.", "The ground state's moments on neptunium and plutonium are the spins alone, without the orbital moments that spin–orbit coupling brings. The real moments on neptunium and plutonium, and their order, may be quite different, or they may vanish.", "Spin–orbit coupling, which is left out, splits the 5f bands of neptunium and plutonium, and may change the band gap markedly.", "With moments on an open 5f shell, the gap in r²SCAN+rVV10 was typically one to two thirds of HSE06's in our tests, both without spin–orbit coupling, which may narrow them.", "r²SCAN+rVV10 can choose the wrong magnetic order, or give one to a crystal that really has none."], "caution": "Some of these results are doubtful; see the notes after them.", "values": {"electron_mass_mₑ": 17, "electron_masses_by_direction_mₑ": {"in the ab plane": 13, "along c": 39}, "electron_density_of_states_mass_mₑ": 14, "effective_density_of_conduction_states_at_300_K_per_cm3": 1.4e+21, "distance_to_the_next_conduction_band_of_its_spin_eV": 0.0, "distance_to_the_conduction_bottom_of_the_other_spin_eV": 1.09, "hole_mass_mₑ": 1.2, "hole_masses_by_direction_mₑ": {"in the ab plane": 0.8, "along c": 17}, "hole_density_of_states_mass_mₑ": 0.94, "effective_density_of_valence_states_at_300_K_per_cm3": 2.3e+19, "distance_to_the_next_valence_band_of_its_spin_eV": 0.04, "distance_to_the_valence_top_of_the_other_spin_eV": 0.69}, "structure": {"cell": {"a": 9.226, "c": 25.13}, "sites": [["Rb", "3a", 0, 0, 0], ["Rb", "9e", 0.5, 0, 0], ["Np", "3b", 0, 0, 0.5], ["Pu", "9d", 0.5, 0, 0.5], ["Te", "6c", 0, 0, 0.2344], ["Te", "18h", 0.1663, 0.8337, 0.5683]], "relaxed_in": "r²SCAN+rVV10", "starting_structure": "a calculated one from the Alexandria database"}, "ground_state": {"method": "r²SCAN+rVV10", "program": "dft", "energy_above_hull_meV_per_atom": 0, "magnetic_order": "ferromagnetic", "kind_of_order_is_decided_in_this_method": false}, "notes_on_the_results": {"notes": ["The gap of these bands, 0.64 eV, is well under HSE06's, 1.81, so their edges may be other states than the real ones, or have other shapes.", "The remaining notes are on the crystal's structure and ground state.", "The magnetic order is undecided, since the lowest states are too close to rank with confidence.", "The magnetic order is in doubt, since the runs that ranked the orders may have filled the orbitals differently."]}, "run_times": {"this_property": ["r²SCAN+rVV10 single point with band energies, 5 runs (16 atoms, 4×4×4 k-mesh, spin-polarised): from 1.9 min (bands at 16 k-points) to 10 min (bands at 320 k-points) on 16 vCPUs (Intel Xeon), summing to 30 min.", "BoltzTraP2, band interpolation and Boltzmann transport (16 atoms, 18 bands, 286 irreducible k-points): 8 s on 4 vCPUs (AMD EPYC).", "Together these used 8.1 vCPU-hours."]}}